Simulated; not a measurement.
{"formula": "Ag2PdP2O7", "space_group": "C2/c", "property": "a calculation that gave no result", "of": {"calculation": "the vibrations' shifts with pressure"}, "method": {"name": "the vibrations' shifts with pressure, for the crystal as relaxed in r²SCAN", "program": "dft"}, "notes": ["The remaining notes are on the crystal's structure and ground state.", "r²SCAN puts Cu's and Ag's filled d levels too high, so such a compound's gap is typically 0.8 to 1.5 eV too narrow, and can close."], "structure": {"cell": {"a": 16.272, "b": 5.554, "c": 8.56, "beta": 120.67}, "sites": [["Ag", "8f", 0.2435, 0.2056, 0.291], ["Pd", "4a", 0, 0, 0], ["P", "8f", 0.1023, 0.3429, 0.849], ["O", "4e", 0, 0.5245, 0.25], ["O", "8f", 0.1061, 0.1908, 0.003], ["O", "8f", 0.1068, 0.1918, 0.7028], ["O", "8f", 0.1792, 0.4692, 0.424]], "relaxed_in": "r²SCAN", "starting_structure": "a measured one from the Crystallography Open Database"}, "ground_state": {"method": "r²SCAN", "program": "dft", "energy_above_hull_meV_per_atom": 0, "magnetic_order": "none"}, "notes_on_the_results": {"notes": ["No shifts with pressure are given, since the structure rearranges, with atoms moving by up to 0.26 Å."]}, "run_times": {"this_calculation": ["r²SCAN relaxation in a fixed cell, 9 runs (24 atoms, 120 k-points): from 14 s (1 step) to 1.9 min (6 steps) on 16 vCPUs (AMD EPYC), summing to 7.4 min."]}}